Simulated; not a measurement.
{"formula": "PbMoO4", "space_group": "I4_1/a", "property": "relaxed structure and ground state", "method": {"name": "r²SCAN0", "program": "dft", "in_general": "The crystal is relaxed with density functional theory in a plane-wave PAW code, using r²SCAN0, a hybrid of r²SCAN with a quarter of exact exchange, with spin. DFT starts from a learned potential's guess (PET-MAD or PET-OMat) where that lies near the starting structure, and from the starting structure too where the guess goes far. A few collinear magnetic orders are tried wherever a moment survives, and the relaxation keeps the starting symmetry unless such an order lowers it. All this is at 0 K, for perfectly ordered crystals, without zero-point energy, spin–orbit coupling, a Hubbard U or long-range dispersion forces. Here r²SCAN relaxes each crystal first and searches its magnetic orders. r²SCAN0 then relaxes it again on a coarser k-mesh, and its energy is corrected to the usual mesh by the change that r²SCAN shows between the two. In HSE06, where we tested it, that leaves an error of about 2 meV per atom in an insulator, and up to 20 in a metal. Where both functionals give a crystal no moments and a gap of over 0.15 eV, and r²SCAN shows that the coarser mesh displaces its structure, that is corrected in the same way.", "caveats": ["Spin–orbit coupling, which is left out, may narrow this gap. In our tests on 186 insulators with lead, pooled over methods from PBE and r²SCAN to hybrids and G₀W₀, it took 0.3 eV off the gap in the median, and up to 1.4."]}, "values": {"volume_Å3_per_atom": 14.8, "density_g_per_cm3": 6.87, "formation_energy_eV_per_atom": -1.888, "band_gap_eV": 4.85, "least_direct_gap_eV": 5.0, "magnetic_order": "none"}, "structure": {"origin_choice": 2, "cell": {"a": 5.436, "c": 12.018}, "sites": [["Pb", "4a", 0, 0.25, 0.125], ["Mo", "4b", 0, 0.25, 0.625], ["O", "16f", 0.1365, 0.0177, 0.7058]], "relaxed_in": "r²SCAN0", "starting_structure": "a measured one from the Crystallography Open Database", "before_relaxation": {"space_group": "I4_1/a", "origin_choice": 2, "cell": {"a": 5.431, "c": 12.106}, "sites": [["Pb", "4a", 0, 0.25, 0.125], ["Mo", "4b", 0, 0.25, 0.625], ["O", "16f", 0.1366, 0.0148, 0.7061]]}}, "measured": ["Measured at an unlisted temperature: a = 5.431 Å and c = 12.106 Å (Leciejewicz, Zeitschrift für Kristallographie 121, 158, 1965; COD 9008105). The relaxed volume is 0.5% smaller. In the measured cell, the relaxed fractional coordinates put every atom within 0.02 Å of its measured place."], "notes_on_the_results": {"notes": ["Relaxed PbMoO₄: space group I4_1/a, 12 atoms in the primitive cell, 14.80 Å³ per atom, 6.87 g/cm³", "Neighbours: Pb has 8 O (4 at 2.61 and 4 at 2.64 Å) [PbO₈ triangular dodecahedron]. Mo has 4 O at 1.76 Å [MoO₄ tetrahedron]. O has 1 Mo at 1.76 Å and 2 Pb at 2.61 and 2.64 Å. The shortest Pb–Mo distance is 3.84 Å.", "Formation energy: −1.888 eV per atom, from fcc Pb (space group Fm-3m), bcc Mo (space group Im-3m) and O₂ molecules.", "Magnetism: no moments.", "r²SCAN had relaxed the crystal to 14.96 Å³ per atom.", "Band gap (r²SCAN0): 4.85 eV, indirect, from a point near k = (0.34, 0.4, 0) to a point near k = (0.48, 0.03, 0). The least direct gap is 5.00 eV, at a point near k = (0.47, 0.01, 0). Spin–orbit coupling, which is left out, may narrow this gap. In our tests on 186 insulators with lead, pooled over methods from PBE and r²SCAN to hybrids and G₀W₀, it took 0.3 eV off the gap in the median, and up to 1.4. On this structure r²SCAN's gap is 3.13 eV, and its least direct gap is 3.28 eV. Here k is in the reciprocal axes of the conventional cell."]}, "run_times": {"this_calculation": ["r²SCAN single point, 3 runs (12 atoms): from 3 s (16 k-points) to 16 s (75 k-points, spin-polarised) on 4 vCPUs (Intel Xeon), summing to 30 s.", "r²SCAN relaxation (12 atoms, 75 k-points, 6 steps): 25 s on 4 vCPUs (Intel Xeon).", "r²SCAN relaxation (12 atoms, 200 k-points, 2 steps): 3 s on one H100 GPU.", "r²SCAN0 relaxation (12 atoms, 16 k-points, 5 steps): 51 s on 16 vCPUs (Intel Xeon).", "r²SCAN single point with band energies, 3 runs (12 atoms, 75 k-points): from 7 s (bands at 35 k-points) to 8 s (bands at 51 k-points) on 4 vCPUs (Intel Xeon), summing to 22 s.", "r²SCAN0 single point with band energies (12 atoms, 32 k-points, bands at 3 k-points): 26 s on 16 vCPUs (Intel Xeon).", "Together these used 26 vCPU-minutes and 3 s of an H100."]}}